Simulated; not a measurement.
{"formula": "CsNi(CN)2Br", "space_group": "I4/mmm", "property": "magnetic ground state among collinear orders", "method": {"name": "r²SCAN", "program": "dft", "known_error": "On insulators without a U in our tests, it told rightly whether a magnet has a net moment or is an antiferromagnet in 124 of 135, missed measured ordered moments by 0.4 μB on average, and gave an order to 9 of 22 that really have none. Its competing phases and elements may have used one too. Put on one zero, their energies agreed within 0.13 meV per atom in nine of ten, but about one magnetic run in fifty ended in another state."}, "notes": ["The moments are spins alone, and a site's is that within a sphere whose radius is about 0.4 of its atom's shortest bond.", "A label such as Ni2 counts that element's sites, in the structure's order."], "caution": "Some of these results are doubtful; see the notes after them.", "structure": {"cell": {"a": 7.124, "c": 11.552}, "sites": [["Cs", "4d", 0, 0.5, 0.25], ["Ni", "2a", 0, 0, 0], ["Ni", "2b", 0, 0, 0.5], ["C", "8h", 0.1827, 0.1827, 0], ["N", "8h", 0.2981, 0.2981, 0], ["Br", "4e", 0, 0, 0.2734]], "relaxed_in": "r²SCAN", "starting_structure": "a calculated one from the Open Quantum Materials Database"}, "values": {"magnetic_order": "antiferromagnetic", "kind_of_order_is_decided_in_this_method": true, "net_moment_μB_per_formula_unit": 0.0, "site_moments_μB": {"Ni2": [1.6, -1.6], "Br": [0.06, -0.06]}, "list_of_orders": [{"order": "the ground state's order (spins opposed in half of the Ni2–Ni2 pairs at 7.12 Å and half at 7.66 Å)", "energy_meV_per_magnetic_atom": -3.9}, {"order": "parallel spins", "energy_meV_per_magnetic_atom": 0}, {"order": "spins opposed in all of the Ni2–Ni2 pairs at 7.12 Å and half at 7.66 Å", "energy_meV_per_magnetic_atom": 0.3}, {"order": "spins opposed in none of the Ni2–Ni2 pairs at 7.12 Å and all at 7.66 Å", "energy_meV_per_magnetic_atom": 1.4}]}, "ground_state": {"method": "r²SCAN", "program": "dft", "energy_above_hull_meV_per_atom": 161}, "notes_on_the_results": {"notes": ["By their coarse meshes of k-points, the list's energies can be several meV off.", "Spins are opposed in half of the Ni2–Ni2 pairs at 7.12 Å and in half at 7.66 Å. The spins form alternating (101) layers, 6.1 Å apart. With its spins parallel, the net moment is 1.00 μB per formula unit, which counts the spin outside the spheres too.", "This is the lowest state found from five collinear starts. The list's distances and energies, per magnetic atom, are from rougher runs with fewer k-points, on the structure relaxed from parallel spins. With the full k-points, and relaxed only where that promised a gain, this state lies 3.9 meV per magnetic atom below parallel spins. Relaxing this order promised next to no gain, so its structure is the one to which the parallel start relaxed. The list leaves out the state without moments, which lies at +1446. The atoms that count as magnetic here are half of the Ni.", "Without a U, the gap in r²SCAN of a compound with moments on an open d shell can be several times too narrow."]}}